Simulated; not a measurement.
{"formula": "Ba5Cr5O14", "space_group": "P-3m1", "property": "surface energy and work function", "of": {"face": "(1 0 -1 0)", "termination": "Ba2CrO2, with O at 0.16 Å beneath it as cut"}, "method": {"name": "r²SCAN on a slab", "program": "dft", "known_error": "In our r²SCAN tests on four faces of Fe and Ni, work functions were 0.25 to 1.0 eV too low, and Fe's mean surface energy matched measurement; other magnets' are untested."}, "notes": ["The slab was started in the crystal's magnetic order, and no other was tried at the face.", "The surface stress is rough: in our test on one face of a metal, it went from 0.8 to 1.9 N/m with the mesh and the thickness.", "The moments are sizes, for each element's outermost atoms, however deep those lie. Each is within a sphere whose radius is about 0.4 of its atom's shortest bond, so a change in that bond at the face changes the value by that alone.", "The cut breaks 23.3 Ba–O (2.66 to 3.31 Å) and 2.9 Cr–O (1.77 Å) bonds per nm², for the two new faces together.", "The slab's atoms weren't shaken in DFT, so any distortion that orders the orbitals at the face may have been missed. In our tests with a U on six faces whose ions have a choice of orbitals, shaking lowered two surface energies, by 12 and 23%.", "The slab is bare and stoichiometric. A learned potential (PET-OMat) chose its cut and starting positions, from which r²SCAN relaxed it. A reconstruction may have been missed, and no other thickness was tried.", "The remaining notes are on the crystal's structure and ground state.", "Without a U, r²SCAN can turn an insulating oxide or halide with moments into a metal.", "r²SCAN can give a metal moments that are too large, or that the real one lacks, and can choose the wrong order."], "caution": "Some of these results are doubtful; see the notes after them.", "structure": {"cell": {"a": 5.73, "c": 11.968}, "sites": [["Ba", "1a", 0, 0, 0], ["Ba", "2d", "1/3", "2/3", 0.2326], ["Ba", "2d", "1/3", "2/3", 0.5738], ["Cr", "1b", 0, 0, 0.5], ["Cr", "2c", 0, 0, 0.292], ["Cr", "2d", "1/3", "2/3", 0.8652], ["O", "2d", "1/3", "2/3", 0.0055], ["O", "6i", 0.1511, 0.8489, 0.3953], ["O", "6i", 0.1677, 0.8323, 0.8102]], "relaxed_in": "r²SCAN", "starting_structure": "a calculated one from the Materials Project", "slab": {"atoms": 72, "thickness_A": 14.9, "surface_cell": {"a": 5.73, "b": 11.97, "gamma": 90.0}}}, "values": {"surface_energy_J_per_m2": 1.04, "work_function_eV": 3.02, "tensile_surface_stress_averaged_over_directions_N_per_m": 0.8, "outer_atoms_move_out_from_slab_middle_A": {"O": {"least": -0.3, "greatest": 0.26}, "Ba": -0.1, "Cr": -0.28}, "moment_within_spheres_of_topmost_atoms_μB": {"Cr": 1.42}, "their_moment_within_spheres_in_the_crystal_μB": {"Cr": 1.16}}, "ground_state": {"method": "r²SCAN", "program": "dft", "energy_above_hull_meV_per_atom": 0, "magnetic_order": "ferrimagnetic", "kind_of_order_is_decided_in_this_method": false}, "notes_on_the_results": {"notes": ["Those differ slightly, which adds to the error of any difference between the runs, and can by itself fail a check.", "In r²SCAN+U (U = 1 eV on Cr) the crystal has a gap of 0.21 eV. Here it's relaxed and cut without the U, which our slabs keep only for closed shells, or for magnets with a clear gap. The slab's d or f electrons may still have settled in other orbitals than the crystal's, which isn't checked directly.", "Another cut of this face gives 0.88 J/m².", "The remaining notes are on the crystal's structure and ground state.", "The ground state's Fermi level lies about 0.1 eV below a gap of about 1.5 eV, with 1 hole between them for every 24 atoms. A functional without exact exchange, or a high symmetry, can spread out a carrier that the real crystal traps."]}, "run_times": {"this_property": ["The learned potential PET-OMat, first guess at the structure, which DFT may not use (24 atoms): 14 s on 4 vCPUs (AMD EPYC).", "The learned potential PET-OMat, screening and relaxations of candidate slabs, 5 runs: from 76 s (at most 96 atoms, 1 face) to 4.3 min (at most 96 atoms, 11 faces) on 16 vCPUs, summing to 15 min.", "r²SCAN relaxation in a fixed cell, 3 runs (72 atoms, spin-polarised, cell with vacuum): from 3.7 min (28 k-points, 7 steps) to 8.1 min (21 k-points, 7 steps) on 16 vCPUs (AMD EPYC), summing to 17 min.", "r²SCAN single point, 6 runs (spin-polarised): from 38 s (24 atoms, 600 k-points) to 9.0 min (72 atoms, 50 k-points, cell with vacuum) on 16 vCPUs (AMD EPYC), summing to 22 min.", "r²SCAN relaxation in a fixed cell (24 atoms, 49 k-points, spin-polarised, cell with vacuum, 7 steps): 4.0 min on 16 vCPUs (AMD EPYC).", "r²SCAN single point (24 atoms, 100 k-points, spin-polarised, cell with vacuum): 78 s on 16 vCPUs (AMD EPYC).", "Together these used 16 vCPU-hours.", "These runs were for 4 cuts of its faces together."]}}